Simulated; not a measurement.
{"formula": "LaMo2F11", "space_group": "Ibam", "property": "electric field gradients and quadrupole couplings", "method": {"name": "r²SCAN+U (U = 2.7 eV on Mo)", "program": "dft", "known_error": "In our tests on 74 crystals, none a known magnet or with a U, 83 quadrupole couplings lay typically 10% from the measured ones, but small ones can be far off, and in four salts with nearly degenerate d orbitals Fe's Mössbauer splittings were mostly 1.6 to 3 times too large."}, "notes": ["The gradients are for atoms at rest. Vzz is the tensor's principal value of largest size. A coupling is the size of eQVzz/h, for the isotope's tabulated quadrupole moment Q (Stone, IAEA, INDC(NDS)-0833, 2021). A site's number counts its element's sites in the structure's order.", "The gradients are those of the magnetic state, whose order, uneven filling of the orbitals or slight distortion can give a site a gradient or an asymmetry that the structure's symmetry forbids. Where it makes a site's atoms differ, the largest is given. An NQR line leaves out the hyperfine field of that order, which would split it.", "The remaining notes are on the crystal's structure and ground state.", "The gap in r²SCAN+U may be too narrow, but a U on Mo or W can also open a gap in a crystal that is really a metal.", "r²SCAN+U can choose the wrong magnetic order, or give one to a crystal that really has none."], "caution": "Some of these results are doubtful; see the notes after them.", "values": {"sites": {"La": {"Vzz_1e21_V_per_m2": -5.03, "asymmetry": 0.86, "Vzz_axis": "along b", "isotope": "139La", "quadrupole_coupling_size_MHz": 25.1, "highest_NQR_line_MHz": 4.95}, "Mo": {"Vzz_1e21_V_per_m2": 14.3, "asymmetry": 0.74, "isotope": "95Mo", "quadrupole_coupling_size_MHz": 7.59, "highest_NQR_line_MHz": 2.1}, "F1": {"Vzz_1e21_V_per_m2": 18.2, "asymmetry": 0.14}, "F2": {"Vzz_1e21_V_per_m2": 16.7, "asymmetry": 0.2}, "F3": {"Vzz_1e21_V_per_m2": 11.5, "asymmetry": 0.17}, "F4": {"Vzz_1e21_V_per_m2": 11.0, "asymmetry": 0.34}}}, "structure": {"cell": {"a": 7.6, "b": 9.888, "c": 11.204}, "sites": [["La", "4a", 0, 0, 0.25], ["Mo", "8j", 0.1353, 0.3205, 0], ["F", "4d", 0.5, 0, 0], ["F", "8j", 0.1348, 0.7179, 0], ["F", "16k", 0.0953, 0.1922, 0.1345], ["F", "16k", 0.2416, 0.0725, 0.3752]], "relaxed_in": "r²SCAN+U (U = 2.7 eV on Mo)", "starting_structure": "a calculated one from the Alexandria database"}, "ground_state": {"method": "r²SCAN+U", "program": "dft", "energy_above_hull_meV_per_atom": 8, "magnetic_order": "antiferromagnetic"}, "notes_on_the_results": {"notes": ["Where the asymmetry is near 1, Vzz's sign and axis say little.", "The remaining notes are on the crystal's structure and ground state.", "The electrons with a U may settle in several states, and this is the lowest that a search found in this cell."]}, "run_times": {"this_property": ["r²SCAN+U single point with electric field gradients (28 atoms, 96 k-points, spin-polarised): 54 s on 16 vCPUs (AMD EPYC)."]}}